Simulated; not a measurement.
{"formula": "Sc6PTe3Se2", "space_group": "C2/m", "property": "orbital make-up of the electronic states", "method": {"name": "r²SCAN, with Löwdin's projections of the states", "program": "our DFT code", "known_error": "In our tests on 61 crystals, our DFT code and VASP agreed within 0.05 eV on a centre and 1 point on a share nine times in ten, but another choice of orbitals often changes a share by 10 to 60% of itself, and typically moves a centre by 0.1 eV, or by 0.3 for an early metal's d and 0.7 for a metal's p."}, "notes": ["Our DFT code projects the states on free atoms' orbitals, made orthogonal by Löwdin's method, and our own script averages over energy, so counts and shares are approximate.", "A shell's centre is the mean energy of the middle 80% of its filled states, over all its element's atoms, and its marks are the means around their 10% and 90% points. Its count includes its share of the bonds, so a formally empty shell has one too.", "Energies are from the Fermi level, and states are counted down to −17 eV. A shell may have gaps between its marks, so its centre is a mean and needn't be a level. Weight in a distant band can pull a mark far out, and the centre too.", "Densities of states are of both spins, and are converged to about 5%, except beside narrow peaks and in dips. Those at the Fermi level are averaged over about 0.1 eV, so beside a steep edge they take in its tail.", "The rest of the states lies in shells that aren't named, such as most elements' outer s, or in no orbital, as between the atoms. Most metals' empty p shells aren't projected on, so their neighbours' counts and shares take in part of that weight.", "The d shell of Sc is wide enough to take in part of the neighbours' states, so its weight in the filled states and at the Fermi level can be too high.", "These states are calculated without spin–orbit coupling, which would split Se 4p and Te 5p."], "values": {"filled_shells": {"Sc 3d": {"electrons_per_atom": 1.9, "centre_eV": -2.78, "lower_mark_eV": null, "upper_mark_eV": -0.2}, "P 3p": {"electrons_per_atom": 4.0, "centre_eV": -3.84, "lower_mark_eV": -5.4, "upper_mark_eV": -3.1}, "Te 5s": {"electrons_per_atom": 1.7, "centre_eV": -12.39, "lower_mark_eV": -12.9, "upper_mark_eV": -11.5}, "Te 5p": {"electrons_per_atom": 4.7, "centre_eV": -3.97, "lower_mark_eV": -5.7, "upper_mark_eV": -2.5}, "Se 4p": {"electrons_per_atom": 4.8, "centre_eV": -5.0, "lower_mark_eV": -6.1, "upper_mark_eV": -3.6}}, "states_at_the_fermi_level_per_eV_per_atom": 0.52, "mean_states_per_eV_per_atom_in_ranges_from_the_fermi_level": {"−1.5 to 0 eV": 0.28, "−0.3 to 0 eV": 0.57, "0 to 0.3 eV": 0.33, "0 to 1.5 eV": 0.92}, "shares_at_the_fermi_level_percent": {"Sc 3d": 89, "Te 5p": 3, "Se 4p": 1, "the rest": 6}, "states_at_the_fermi_level_per_eV_per_atom_of_its_element": {"Sc 3d": 0.94, "P 3p": 0.016, "Te 5s": 0.002, "Te 5p": 0.058, "Se 4p": 0.035}}, "structure": {"cell": {"a": 6.878, "b": 11.934, "c": 6.998, "beta": 109.08}, "sites": [["Sc", "4i", 0.2371, 0, 0.7867], ["Sc", "8j", 0.2237, 0.1545, 0.2094], ["P", "2a", 0, 0, 0], ["Te", "2d", 0, 0.5, 0.5], ["Te", "4h", 0, 0.1721, 0.5], ["Se", "4g", 0, 0.3342, 0]], "relaxed_in": "r²SCAN", "starting_structure": "a calculated one from the Alexandria database"}, "ground_state": {"method": "r²SCAN", "program": "our DFT code", "energy_above_hull_meV_per_atom": 20, "magnetic_order": "none"}, "notes_on_the_results": {"notes": ["Part of Sc 3d lies far down, among the s bands, which pull its lower mark down to −7.7 eV, so that isn't given as a value.", "Within 1.5 eV of the Fermi level the density of states, per eV and atom and averaged over about 0.1 eV, is highest (2.24) at the upper end of that range. Within 1.5 eV of the Fermi level it is lowest (0.006) at −1.45 eV."]}, "run_times": {"this_property": ["Our DFT code, r²SCAN single point with density of states (12 atoms, 6×6×6 k-mesh, 1,440-point k-mesh for the density of states): 47 s on 16 vCPUs (AMD EPYC)."]}}